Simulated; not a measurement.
{"formula": "Zr2NiAs2", "space_group": "P6_3/mmc", "property": "surface energy and work function", "of": {"face": "(0 0 0 1)", "terminations": ["half a plane of Zr, with As at 1.49 Å beneath it as cut", "half a plane of Zr, with NiAs at 1.83 Å beneath it as cut"]}, "method": {"name": "r²SCAN on a slab", "program": "dft", "known_error": "In our r²SCAN tests, work functions were 0.2 eV too low on average and up to 0.7 (37 faces of 16 crystals), and five elements' mean surface energies within 21% of measurement; compounds' are untested."}, "notes": ["The slab has no spin, so any moment that Ni would take up at the face is left out.", "The surface stress is rough: in our test on one face of a metal, it went from 0.8 to 1.9 N/m with the mesh and the thickness.", "The cut leaves half of one plane on each side, and a face that ends in a whole plane can have very different values.", "The cut breaks 22.7 Zr–As (2.70 to 2.90 Å), 15.1 Zr–Zr (3.65 to 3.73 Å) and 11.4 Zr–Ni (2.90 Å) bonds per nm², for the two new faces together.", "The slab's two sides differ, so its energy and stress are their means, and any pair of numbers is in the order of the terminations.", "The slab is bare and stoichiometric. A learned potential (PET-OMat) chose its cut and starting positions, from which r²SCAN relaxed it, with its middle held. A reconstruction may have been missed, and no other thickness was tried."], "values": {"mean_surface_energy_J_per_m2": 2.03, "work_function_eV": [2.69, 3.1], "mean_tensile_surface_stress_averaged_over_directions_N_per_m": -1.8, "outer_atoms_move_out_from_slab_middle_A": [{"Zr": -0.47}, {"Zr": -0.55}]}, "structure": {"cell": {"a": 3.906, "c": 13.258}, "sites": [["Zr", "4f", "1/3", "2/3", 0.6122], ["Ni", "2b", 0, 0, 0.25], ["As", "2a", 0, 0, 0], ["As", "2c", "1/3", "2/3", 0.25]], "relaxed_in": "r²SCAN", "starting_structure": "a calculated one from the Materials Project", "slab": {"atoms": 20, "thickness_A": 13.3, "surface_cell": {"a": 3.91, "b": 6.77, "gamma": 90.0}}}, "ground_state": {"method": "r²SCAN", "program": "dft", "energy_above_hull_meV_per_atom": 0, "magnetic_order": "none"}, "notes_on_the_results": {"notes": ["Another cut of this face gives 2.11 J/m², as the mean of its two sides.", "Another cut of this face gives 1.89 J/m²."]}, "run_times": {"this_property": ["The learned potential PET-OMat, first guess at the structure, which DFT may not use (10 atoms): 13 s on 4 vCPUs (AMD EPYC).", "The learned potential PET-OMat, screening and relaxations of candidate slabs, 3 runs (at most 112 atoms): from 31 s (1 face) to 3.2 min (14 faces) on 16 vCPUs, summing to 5.2 min.", "r²SCAN relaxation in a fixed cell, 5 runs (cell with vacuum): from 12 s (10 atoms, 100 k-points, 5 steps) to 3.2 min (50 atoms, 20 k-points, 8 steps) on 16 vCPUs (AMD EPYC), summing to 6.4 min.", "r²SCAN single point, 6 runs: from 27 s (20 atoms, 112 k-points, cell with vacuum) to 80 s (10 atoms, 1,176 k-points) on 16 vCPUs (AMD EPYC), summing to 5.2 min.", "r²SCAN single point, 3 runs (10 atoms): from 24 s (980 k-points) to 96 s (1,400 k-points) on 4 vCPUs (AMD EPYC), summing to 2.6 min.", "Together these used 4.7 vCPU-hours.", "These runs were for 5 cuts of its faces together."]}}